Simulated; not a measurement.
{"formula": "Ni2FeSe3", "space_group": "P2_1/m", "property": "Bader charges", "method": {"name": "r²SCAN+rVV10, with Bader's analysis of the density", "program": "our DFT code", "known_error": "In our tests on over 100 crystals, our DFT code's and VASP's mean charges of an element differed by 0.01 e in the median, and by about 0.3 e at most, in perchlorates, where our DFT code's match a calculation with all the electrons."}, "notes": ["Sites are numbered by element in the order of the structure's list, and are given only where an element's atoms differ by 0.05 e or more.", "A Bader charge is not an oxidation state: in a salt it's usually smaller, and in an alloy it also counts how the atoms share the space.", "Our own script averages the atoms' charges, and gives any maximum of the density on a bond between two like atoms of a non-metal or metalloid to those atoms.", "Electrons between the atoms, as in an electride, count as an atom's unless the density has a maximum there.", "The remaining notes are on the crystal's structure and ground state.", "Without a U, r²SCAN+rVV10 can turn an insulating sulfide or selenide with moments into a metal, as r²SCAN did GaV₄S₈ in our tests, though most such metals had no gap in HSE06 either.", "r²SCAN+rVV10 can give a metal moments that are too large, or that the real one lacks, and can choose the wrong order."], "structure": {"cell": {"a": 6.745, "b": 3.524, "c": 9.28, "beta": 102.71}, "sites": [["Ni", "2e", 0.0565, 0.25, 0.4246], ["Ni", "2e", 0.5976, 0.25, 0.0869], ["Fe", "2e", 0.219, 0.25, 0.7077], ["Se", "2e", 0.5705, 0.25, 0.8286], ["Se", "2e", 0.7231, 0.25, 0.4925], ["Se", "2e", 0.9502, 0.25, 0.1694]], "relaxed_in": "r²SCAN+rVV10", "starting_structure": "a calculated one from the Alexandria database"}, "values": {"mean_charges_e": {"Ni": 0.25, "Fe": 0.87, "Se": -0.46}, "charges_of_unlike_sites_e": {"Ni1": 0.21, "Ni2": 0.3, "Se1": -0.42, "Se2": -0.46, "Se3": -0.51}, "mean_basin_volumes_Å3": {"Ni": 11.5, "Fe": 10.6, "Se": 24.6}}, "ground_state": {"method": "r²SCAN+rVV10", "program": "our DFT code", "energy_above_hull_meV_per_atom": 83, "magnetic_order": "ferrimagnetic"}, "run_times": {"this_property": ["Our DFT code, r²SCAN+rVV10 single point with Bader charges (12 atoms, 480 k-points, spin-polarised): 2.2 min on 16 vCPUs (AMD EPYC)."]}}